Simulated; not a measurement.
{"material": "rutile TiO₂ with 2 W for Ti and 1 Ti vacancy in 16 formula units, in the lowest arrangement found, stress-free", "wanted": "its permittivity, soft modes and gap, as a capacitor's dielectric", "series": ["rutile TiO₂ with n times 2 W for Ti and 1 Ti vacancy, in the lowest arrangement found, stress-free: the share changes", "rutile TiO₂ with 2 M for Ti and 1 Ti vacancy in 16 formula units, in the lowest arrangement found, stress-free: M changes"], "method": "Plane-wave PAW DFT in VASP 6.6.1 (a patched build, r10), at 0 K and without spin, in a neutral periodic cell, Ti₁₃W₂O₃₂. It has a cutoff of 600 eV, mostly the GW potentials, a correction for Pulay stress, and 8 k-points, moved a quarter of a step off Γ. The learned potential PET-MAD relaxed all 27 distinct arrangements of the added and missing atoms. It then searched for distortions from 201 shaken starts, and PBEsol relaxed its lowest minimum. The arrangements had two searches, of which the second and longer favoured symmetric ones, and replaced the first only if PBEsol put it 3 meV per formula unit lower. Each functional relaxed the atoms and the lattice itself, and went on downhill wherever a vibration at Γ was unstable, alone or with a strain, whose stiffness was taken from the learned potential. So only distortions with this cell's period were tried. Force constants are by central differences: along all 138 directions in PBEsol, and along the soft and polar ones (18 in r²SCAN+rVV10 and 18 in the LDA) in the others, with PBEsol's between the rest. Optical permittivities and Born charges are by perturbation theory, which VASP doesn't have for meta-GGAs. So each permittivity that is labelled r²SCAN+rVV10 has that functional's structure and forces, but PBEsol's optical part and Born charges on that structure. For fields of 1 MV/cm, the atoms are relaxed at fixed strain under the field's forces on their zero-field Born charges, with the symmetry that the field leaves. Gaps are on a finer mesh through Γ. A hybrid's is for the r²SCAN+rVV10 structure, as PBEsol's gap there plus the hybrid's change from it on a coarse mesh. The dielectric-dependent hybrid is PBE0 with its share of exact exchange set to 1 over PBEsol's mean optical permittivity there.", "definitions": "Permittivities are relative and at fixed strain, for one domain with classical ions at 0 K, and have no part from moving walls, hopping defects or carriers. a, b and c are the conventional axes of the ideal rutile structure, as this cell deforms them. Where it shears them, values along a, b and c are along the three perpendicular directions that lie nearest to them. A mean is a third of the trace. A numerical range is for every force constant being 0.1 eV/Å² stiffer or softer, and a permittivity is given as over a value where a direction that carries a dipole is too flat to resolve. The permittivity between two fields is the change in electric displacement over the change in field, each applied to the relaxed cell. An axis's soft mode is the lowest transverse vibration that gives at least a tenth of the ions' permittivity along it, or else the one that gives most. Where several give about a tenth, a slight change in the forces can change which that is. A negative frequency is an imaginary one. A polar distortion is one that allows a polarisation which the ions on their ideal sites wouldn't, and may be only a dopant's off-centring. Shifts are from the nearest ideal sites, less the anions' mean shift. Their polarisation has no part from the electrons, and includes that of the atoms that move around a dopant or vacancy, which isn't ferroelectricity. Space groups hold within 0.012 Å, and coordinations are Hoppe's effective ones. A cell's framework is the bonds of the cations on Ti's sites, up to 1.3 times each one's mean length. The cell counts as its phase while it keeps most of the ideal framework's bonds, gains few others, and keeps roughly its shape, so it may be tilted, distorted, or rebuilt around a dopant.", "known_errors": ["Against measurements, where the first method is judged by marks that were set beforehand. In these checks alone, a cell with any polar distortion counts as having a 1/ε of 0, since none of the measured crystals is ferroelectric.", "1/ε of rutile, anatase, SnO₂ and GeO₂ at room temperature, in r²SCAN+rVV10, PBEsol and the LDA: 7 values are off by a mean 27%, 31% and 21%, or with signs −23%, −31% and −19% (mark 20%). That misses.", "1/ε of rutile, titanates and BaZrO₃ under 50 K, in r²SCAN+rVV10, PBEsol and the LDA: 6 values are off by a mean 32%, 49% and 31%, or with signs −27%, −49% and −2.7% (mark 20%). That misses.", "1/ε between undoped oxides or their axes, in r²SCAN+rVV10, PBEsol and the LDA: 20 changes are off by 23%, 24% and 26% of their mean size (mark 50%); the sign is right in 20, 20 and 20 of 20 (mark 80%). That passes. Scored again afterwards, with each polar cell's own permittivity: 20 changes are off by 24%, 26% and 26% of their mean size; the sign is right in 20, 19 and 20 of 20.", "1/ε with doping or alloying, in rutile, perovskites and MgO, where Al in rutile has only a sign, in r²SCAN+rVV10, PBEsol and the LDA: 7 changes are off by 132%, 122% and 136% of their mean size (mark 50%); the sign is right in 8, 5 and 7 of 10 (mark 80%). That misses. Scored again afterwards, with each polar cell's own permittivity: 7 changes are off by 62%, 72% and 63% of their mean size; the sign is right in 8, 6 and 7 of 10.", "SrTiO₃'s permittivity between ±1 MV/cm at room temperature, from a fit that is probably extrapolated, and which of two directions in rutile a field lowers more, in r²SCAN+rVV10, PBEsol and the LDA: 1 value is off by 39%, 54% and 17%, or with signs 39%, 54% and 17% (mark 30%); the sign is right in 1, 1 and 1 of 1 (mark 100%). That misses.", "Undoped oxides' soft modes at room temperature, in r²SCAN+rVV10, PBEsol and the LDA: 11 values are off by a mean 17%, 27% and 15%, or with signs −14%, −27% and −9% (mark 15%). That misses.", "Undoped oxides' lattice constants at room temperature, in r²SCAN+rVV10, PBEsol and the LDA: 12 values are off by a mean 0.2%, 0.3% and 1.2%, or with signs −0.2%, −0.3% and −1.2% (mark 0.5%). That passes.", "Undoped oxides' optical permittivity, which for the first method is PBEsol's on its structure, in r²SCAN+rVV10, PBEsol and the LDA: 7 values are off by a mean 15%, 16% and 15%, or with signs 15%, 16% and 15% (mark 10%). That misses.", "Undoped oxides' gaps, mostly optical ones, in HSE06, the dielectric-dependent hybrid, r²SCAN+rVV10, PBEsol and the LDA: 18 values are off by a mean 8%, 6%, 29%, 42% and 40%, or with signs −2.6%, 3.0%, −29%, −42% and −40% (mark 10%); 11 changes are off by 38%, 20%, 38%, 48% and 43% of their mean size (mark 50%); the sign is right in 10, 11, 10, 9 and 10 of 11 (mark 80%). That passes.", "Undoped rutile TiO₂ is much too soft here. Its permittivity in r²SCAN+rVV10 is about 270 along a and 440 along c, against a measured 90 and 167 at room temperature, and 115 and 251 at 4 K (Samara and Peercy). So it probably turns polar too readily with strain or dopants. In PBEsol even the stress-free crystal distorts, by its vibration at (½, ½, ¼), which the real one doesn't.", "A ferroelectric cell's permittivity is that of one frozen domain. So a dopant or strain that makes it more polar can lower it here, and yet raise it at room temperature, by bringing the Curie point nearer. No such permittivity has a check against measurements.", "A finer k-mesh moved a soft mode's force constant by up to 0.1 eV/Å² in rutile, anatase and SrTiO₃, which is about 3% of a permittivity of 100, and 30% of one of 1,000. Equivalent axes can differ by as much. Four cases were repeated whole on finer meshes, which moved their gaps by under 1%.", "In the first 63 repeats in Quantum ESPRESSO, with other potentials, PBEsol's 1/ε differed by a median 3%. Soft crystals differed more: KTaO₃'s permittivity was about 330 here and 2,500 there, and BaO's 109 and 75.", "A doped cell is one arrangement, and not an average over them. So the arrangement, and the cell's shape, can decide the sign of a change, and of a trend with the share.", "The learned potential slightly favours polar forms. Of the first 135 cells that were searched again from another seed, two ended lower, by 1 and 4 meV per formula unit. "], "doubts": ["Some of these results are doubtful; see the notes after them."], "static_permittivity_along_a_b_c": {"r²SCAN+rVV10": [192, 192, 391], "PBEsol": [301, 301, 570], "LDA": [150, 150, 288]}, "mean_static_permittivity": {"r²SCAN+rVV10": 258, "PBEsol": 390, "LDA": 196}, "principal_static_permittivities": {"r²SCAN+rVV10": [183, 201, 391], "PBEsol": [263, 338, 570], "LDA": [141, 159, 288]}, "optical_permittivity_along_a_b_c": {"PBEsol on the r²SCAN+rVV10 structure": [7.1, 7.1, 7.93], "PBEsol": [7.08, 7.08, 7.92], "LDA": [7.19, 7.19, 8.01]}, "along c (the most polarisable axis in PBEsol)": {"static_permittivity's_numerical_range": {"r²SCAN+rVV10": [338, 467], "PBEsol": [465, 750], "LDA": [261, 322]}, "permittivity_between_fields_of_±1_MV_per_cm": {"r²SCAN+rVV10": 204, "PBEsol": 268, "LDA": 191}, "polarisation_gained_in_each_field_uC_per_cm2": {"r²SCAN+rVV10": [17.95, 17.95], "PBEsol": [15.42, 31.83], "LDA": [16.85, 16.85]}, "energy_stored_in_each_field_J_per_cm3": {"r²SCAN+rVV10": [7.1, 7.1], "PBEsol": [5.98, 6.08], "LDA": [7.11, 7.11]}}, "soft_mode_along_a_b_c_per_cm": {"r²SCAN+rVV10": [57, 57, 57], "PBEsol": [45, 45, 49], "LDA": [143, 143, 68]}, "its_share_of_the_ions'_permittivity": {"r²SCAN+rVV10": [0.16, 0.16, 0.66], "PBEsol": [0.29, 0.29, 0.82], "LDA": [0.37, 0.37, 0.61]}, "the_cell's_lowest_and_highest_optical_vibration_per_cm": {"PBEsol": [45, 925]}, "gap_eV": {"r²SCAN+rVV10": 2.29, "PBEsol": 1.93, "LDA": 1.9, "HSE06": 3.45, "dielectric-dependent hybrid": 3.16}, "dielectric-dependent_hybrid's_share_of_exact_exchange": 0.136, "space_group": {"r²SCAN+rVV10": "Fmmm", "PBEsol": "Fmm2, with a polar distortion", "LDA": "Fmmm"}, "a_b_c_A": {"r²SCAN+rVV10": [4.608, 4.608, 2.944], "PBEsol": [4.618, 4.618, 2.937], "LDA": [4.578, 4.578, 2.914]}, "angles_deg": {"r²SCAN+rVV10": [90.0, 90.0, 90.4], "PBEsol": [90.0, 90.0, 90.4], "LDA": [90.0, 90.0, 90.4]}, "volume_per_formula_unit_A3": {"r²SCAN+rVV10": 31.26, "PBEsol": 31.31, "LDA": 30.53}, "mean_polar_shift_of_Ti_along_a_b_c_A": {"r²SCAN+rVV10": [0.0, 0.0, 0.0], "PBEsol": [0.0, 0.0, 0.026], "LDA": [0.0, 0.0, 0.0]}, "polarisation_of_the_ions'_shifts_by_formal_charges_uC_per_cm2": {"r²SCAN+rVV10": 0.0, "PBEsol": 4.4, "LDA": 0.0}, "what_explains_them_in_r²SCAN+rVV10": {"by_element": {"Ti": {"mean_bond_A": 1.951, "shortest_bond_A": 1.806, "coordination": 5.9, "largest_shift_A": 0.08, "mean_PBEsol_born_charge_along_a_b_c_e": [6.16, 6.16, 7.45]}, "W": {"mean_bond_A": 1.878, "shortest_bond_A": 1.772, "coordination": 5.1, "largest_shift_A": 0.22, "mean_PBEsol_born_charge_along_a_b_c_e": [8.5, 8.5, 6.08]}, "O": {"largest_shift_A": 0.15, "mean_PBEsol_born_charge_along_a_b_c_e": [-3.03, -3.03, -3.41]}}, "framework's_bonds": {"ideal": 90, "lost": 0, "new": 0}, "valence_edge": {"over_the_mean_potential_at_the_oxygen_cores_eV": 122.79, "elements'_shares": {"O": 0.96}}, "conduction_edge": {"over_the_mean_potential_at_the_oxygen_cores_eV": 125.08, "elements'_shares": {"Ti": 0.75, "W": 0.19, "O": 0.06}}}, "changes": {"from": "rutile TiO₂, stress-free", "1000 over the mean static permittivity": {"r²SCAN+rVV10": 0.8, "PBEsol": 0.5, "LDA": 1.0, "methods_agree_on_the_sign": "yes"}, "the permittivity between fields of ±1 MV/cm along the most polarisable axis": {"r²SCAN+rVV10": -100.0, "PBEsol": -147.0, "LDA": -81.0, "methods_agree_on_the_sign": "yes"}, "the gap, in eV": {"r²SCAN+rVV10": 0.08, "PBEsol": 0.06, "LDA": 0.06, "HSE06": 0.05, "dielectric-dependent hybrid": 0.16, "methods_agree_on_the_sign": "yes"}}, "r²SCAN+rVV10_structure": {"cell_A": [[4.593, 4.593, 5.888], [4.593, 4.593, -5.888], [-4.623, 4.623, -5.888]], "fractional_positions": {"Ti": "0.1156 0.3771 0.0000; 0.3844 0.1229 0.0000; 0.1311 0.8689 0.5124; 0.0000 0.5000 0.5000; 0.3689 0.6311 0.4876; 0.2500 0.2500 0.5000; 0.6187 0.3813 0.4876; 0.5000 0.0000 0.5000; 0.8813 0.1187 0.5124; 0.2500 0.7500 0.0000; 0.6229 0.8844 0.0000; 0.8771 0.6156 0.0000; 0.7500 0.7500 0.5000", "W": "0.9812 0.0188 0.0000; 0.5188 0.4812 0.0000", "O": "0.0989 0.0958 0.5031; 0.2230 0.2773 0.6957; 0.4730 0.0273 0.6957; 0.0270 0.4727 0.3043; 0.1000 0.6000 0.0000; 0.2770 0.2227 0.3043; 0.1487 0.1492 0.0000; 0.3513 0.3508 0.0000; 0.5910 0.0910 0.0000; 0.0269 0.9731 0.8084; 0.2815 0.7185 0.8084; 0.1517 0.6517 0.5000; 0.3483 0.8483 0.5000; 0.5101 0.4899 0.7910; 0.2185 0.7815 0.1916; 0.4011 0.4042 0.4969; 0.5958 0.5989 0.4969; 0.7809 0.2191 0.7910; 0.4731 0.5269 0.1916; 0.6517 0.1517 0.5000; 0.8483 0.3483 0.5000; 0.7191 0.2809 0.2090; 0.9899 0.0101 0.2090; 0.7227 0.7770 0.6957; 0.9727 0.5270 0.6957; 0.5273 0.9730 0.3043; 0.4000 0.9000 0.0000; 0.7773 0.7230 0.3043; 0.6492 0.6487 0.0000; 0.8508 0.8513 0.0000; 0.9090 0.4090 0.0000; 0.9042 0.9011 0.5031"}}, "notes_on_the_results": {"doubts": ["In PBEsol a vibration that carries a dipole is so soft that the static permittivity along c (the most polarisable axis in PBEsol) is uncertain by more than 20%.", "The cell has a polar distortion in PBEsol but not in r²SCAN+rVV10 and the LDA, so their static permittivities lie on opposite sides of a polar instability.", "In PBEsol a field of 1 MV/cm seems to switch the cell to another polarisation or form, which may even lie slightly lower, so the permittivity between the fields includes that jump, and may not be reversible.", "In PBEsol the cell is polar, so its permittivity may be a frozen ferroelectric's, and far from that at room temperature."]}, "run_times": ["a search with the learned potential PET-MAD, 3 runs (47 atoms): 223 to 325 s each on 16 vCPUs (AMD EPYC, Intel Xeon).", "a search with the learned potential PET-MAD, 3 runs (47 atoms): 273 to 473 s each on 32 vCPUs (AMD EPYC).", "PBEsol relaxation in VASP, 6 runs (47 atoms): 165 to 896 s each on 32 vCPUs (AMD EPYC, Intel Xeon).", "PBEsol forces on displaced atoms in VASP, 13 runs (47 atoms): 1,356 to 3,674 s each on 32 vCPUs (AMD EPYC, Intel Xeon).", "r²SCAN+rVV10 relaxation in VASP, 4 runs (47 atoms): 682 to 1,622 s each on 32 vCPUs (AMD EPYC, Intel Xeon).", "PBEsol permittivity and Born charges by perturbation theory in VASP, 3 runs (47 atoms): 1,895 to 3,706 s each on 32 vCPUs (AMD EPYC).", "r²SCAN+rVV10 forces on displaced atoms in VASP, 8 runs (47 atoms): 1,022 to 1,564 s each on 32 vCPUs (AMD EPYC, Intel Xeon).", "r²SCAN+rVV10 relaxation under constant forces in VASP, 3 runs (47 atoms): 1,541 to 2,246 s each on 32 vCPUs (AMD EPYC, Intel Xeon).", "r²SCAN+rVV10 levels on a fine mesh in VASP (47 atoms): 1,461 s on 32 vCPUs (AMD EPYC).", "PBEsol relaxation under constant forces in VASP, 4 runs (47 atoms): 428 to 1,247 s each on 32 vCPUs (AMD EPYC, Intel Xeon).", "PBEsol levels on a fine mesh in VASP, 4 runs (47 atoms): 819 to 881 s each on 32 vCPUs (AMD EPYC, Intel Xeon).", "LDA relaxation in VASP, 3 runs (47 atoms): 291 to 837 s each on 32 vCPUs (AMD EPYC, Intel Xeon).", "LDA forces on displaced atoms in VASP, 4 runs (47 atoms): 270 to 1,943 s each on 32 vCPUs (AMD EPYC).", "LDA permittivity and Born charges by perturbation theory in VASP (47 atoms): 3,307 s on 32 vCPUs (AMD EPYC).", "LDA relaxation under constant forces in VASP (47 atoms): 1,216 s on 32 vCPUs (AMD EPYC).", "LDA levels on a fine mesh in VASP (47 atoms): 1,210 s on 32 vCPUs (AMD EPYC).", "HSE06 single point in VASP, 3 runs (47 atoms): 1,804 to 2,799 s each on 32 vCPUs (AMD EPYC, Intel Xeon).", "dielectric-dependent hybrid single point in VASP (47 atoms): 1,372 s on 32 vCPUs (AMD EPYC)."]}